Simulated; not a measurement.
{"formula": "Mo2C", "space_group": "Pbcn", "property": "relaxed structure and ground state", "method": {"name": "HSEsol", "program": "dft", "in_general": "The crystal is relaxed with density functional theory in a plane-wave PAW code, using HSEsol, a hybrid of PBEsol with a quarter of exact exchange at short range, with spin. DFT starts from a learned potential's guess (PET-MAD or PET-OMat) where that lies near the starting structure, and from the starting structure too where the guess goes far. A few collinear magnetic orders are tried wherever a moment survives, and the relaxation keeps the starting symmetry unless such an order lowers it. All this is at 0 K, for perfectly ordered crystals, without zero-point energy, spin–orbit coupling, a Hubbard U or long-range dispersion forces. Here r²SCAN relaxes each crystal first and searches its magnetic orders. HSEsol then relaxes it again on a coarser k-mesh, and its energy is corrected to the usual mesh by the change that r²SCAN shows between the two. In HSE06, where we tested it, that leaves an error of about 2 meV per atom in an insulator, and up to 20 in a metal. Where both functionals give a crystal no moments and a gap of over 0.15 eV, and r²SCAN shows that the coarser mesh displaces its structure, that is corrected in the same way.", "caveats": ["HSEsol keeps HSE06's screening length, which HSE06's authors chose partly by its agreement with 13 solids' measured band gaps."]}, "notes": ["HSEsol began from r²SCAN's result, and ran on a coarser k-mesh. Its energy is corrected to the usual mesh by the change that r²SCAN shows between the two, which in a metal leaves it uncertain by 5 to 20 meV per atom."], "structure": {"cell": {"a": 4.67, "b": 5.97, "c": 5.155}, "sites": [["Mo", "8d", 0.2453, 0.1225, 0.0773], ["C", "4c", 0, 0.3784, 0.25]], "relaxed_in": "HSEsol", "starting_structure": "a calculated one from the Materials Project", "before_relaxation": {"space_group": "Pbcn", "cell": {"a": 4.729, "b": 6.053, "c": 5.21}, "sites": [["Mo", "8d", 0.2455, 0.122, 0.0795], ["C", "4c", 0, 0.3775, 0.25]]}}, "values": {"volume_Å3_per_atom": 11.98, "density_g_per_cm3": 9.42, "formation_energy_eV_per_atom": -0.165, "band_gap_eV": 0.0, "magnetic_order": "none"}, "notes_on_the_results": {"notes": ["Relaxed Mo₂C: space group Pbcn, 12 atoms in the primitive cell, 11.98 Å³ per atom, 9.42 g/cm³", "Neighbours: Mo has 3 C (1 at 2.06, 1 at 2.08 and 1 at 2.11 Å) and 12 Mo at 2.83 to 2.99 Å. C has 6 Mo (2 at 2.06, 2 at 2.08 and 2 at 2.11 Å) [CMo₆ octahedron].", "Formation energy: −0.165 eV per atom, from bcc Mo (space group Im-3m) and graphite (space group P6_3/mmc).", "Magnetism: no moments. No lower state with moments came from a search in r²SCAN, or from a start with high spins in HSEsol.", "r²SCAN had relaxed the crystal to 12.41 Å³ per atom.", "Band gap (HSEsol): none, so it is a metal."]}, "run_times": {"this_calculation": ["r²SCAN single point, 7 runs (12 atoms): from 6 s (72 k-points) to 19 s (588 k-points) on 4 vCPUs, summing to 85 s.", "r²SCAN relaxation (12 atoms, 252 k-points, 6 steps): 16 s on 4 vCPUs (AMD EPYC).", "r²SCAN relaxation (12 atoms, 588 k-points, 4 steps): 8 s on 16 vCPUs (AMD EPYC).", "HSEsol single point, 3 runs (12 atoms, 72 k-points): from 36 s to 1.9 min (spin-polarised) on 16 vCPUs, summing to 4.2 min.", "HSEsol relaxation (12 atoms, 72 k-points, 6 steps): 4.7 min on 16 vCPUs (Intel Xeon).", "Together these used 2.5 vCPU-hours."]}}